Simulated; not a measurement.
{"formula": "PuRh3", "space_group": "Pm-3m", "property": "electric field gradients and quadrupole couplings", "method": {"name": "r²SCAN", "program": "dft", "known_error": "In our tests on 74 crystals, none a known magnet or with a U, 83 quadrupole couplings lay typically 10% from the measured ones, but small ones can be far off, and in four salts with nearly degenerate d orbitals Fe's Mössbauer splittings were mostly 1.6 to 3 times too large."}, "notes": ["The gradients are for atoms at rest. Vzz is the tensor's principal value of largest size.", "Spin–orbit coupling is left out, which can move the gradients at and beside Pu. In our tests it moved some heavy elements' by next to nothing, and Bi's in Bi₂Se₃ by over half.", "The remaining notes are on the crystal's structure and ground state.", "A partly filled 5f shell has several states in r²SCAN, and a calculation can end in one that is up to 0.1 eV per atom above the lowest, with another gap and another ranking of the magnetic orders. In our tests, r²SCAN's volumes for metals with moments on plutonium ran from 6% too small to 10% too large.", "The ground state's moments on plutonium are the spins alone, without the orbital moments that spin–orbit coupling brings. The real moments on plutonium, and their order, may be quite different, and in many such metals they vanish.", "DFT can miss strong correlation in the 5f bands of plutonium, so the real states at the Fermi level may be quite different.", "r²SCAN can give a metal moments that are too large, or that the real one lacks, and can choose the wrong order."], "values": {"sites": {"Pu": {"Vzz_1e21_V_per_m2": null}, "Rh": {"Vzz_1e21_V_per_m2": -7.71, "asymmetry": 0.01, "Vzz_axis": "along ⟨100⟩"}}}, "structure": {"cell": {"a": 4.018}, "sites": [["Pu", "1a", 0, 0, 0], ["Rh", "3c", 0, 0.5, 0.5]], "relaxed_in": "r²SCAN", "starting_structure": "a measured one from the Crystallography Open Database"}, "ground_state": {"method": "r²SCAN", "program": "dft", "energy_above_hull_meV_per_atom": 0, "magnetic_order": "antiferromagnetic"}, "notes_on_the_results": {"notes": ["In 10²¹ V/m², Vzz comes out as +0.9 (asymmetry 0.00) at Pu. That isn't given as a value, since the f shell may be partly filled, and this calculation can't be relied on for which of its orbitals are filled.", "Among the atoms of Rh, Vzz lies along 3 different directions.", "By Löwdin's projections, Rh's d orbitals hold 8.21 electrons, and dxy + dx²−y² − (dxz + dyz)/2 − dz² is +0.06, with z along the axis of Vzz. These counts move charge from anions to cations, so they compare only between sites with like neighbours, and to about 0.03 electron. A positive imbalance makes Vzz more positive, but uneven p orbitals, which aren't counted, often outweigh it.", "The gradients are those of the magnetic state, whose order, uneven filling of the orbitals or slight distortion can give a site a gradient or an asymmetry that the structure's symmetry forbids. Where it makes a site's atoms differ, the largest is given. Vzz runs from −7.71 to −7.34 at Rh."]}, "run_times": {"this_property": ["r²SCAN single point with electric field gradients, 2 runs (8 atoms, spin-polarised): 45 s (1,408 k-points) and 60 s (3,000 k-points) on 16 vCPUs (AMD EPYC).", "r²SCAN single point (8 atoms, 1,728 k-points, spin-polarised): 78 s on 16 vCPUs (AMD EPYC).", "Together these used 49 vCPU-minutes."]}}